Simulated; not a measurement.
{"material": "amorphous La₅₆Y₄₄ oxynitride with 26% N", "family": "amorphous high-κ oxides", "design": {"base": "La", "second": "Y", "second_percent": 44, "third": null, "third_percent": 0, "fourth": null, "fourth_percent": 0, "nitrogen": 26}, "nominal_atomic_percent": {"La": 24.06, "N": 14.83, "O": 42.21, "Y": 18.9}, "method": "One cell of this glass, which learned potentials quenched from the melt and DFT then relaxed. One cell's values scatter about the glass's. Springs kept the hot anions from pairing. So fast a quench leaves more disorder than a real glass has, and the composition may really crystallise or unmix. VASP then calculated the cells in r²SCAN+rVV10 at one k-point, without spin. A cell counts as relaxed if no force is over 0.15 eV/Å. A learned potential proposes how the ions follow a strain or a field, and directions in which it slides are pinned. That can leave one cell's modulus a fifth too high. The moduli are Voigt's averages, an upper bound. Neighbours are counted within 1.32 times the cation's usual distance to its three nearest anions, and their means are over the cations. The mean bond length averages each kind of bond's median. The formation energy is from the elements' crystals and molecules, whose runs had their own cutoff and k-meshes, with no correction. The electrons' responses are plain r²SCAN's. The spectrum is of independent electrons on a finer mesh, with the empty bands raised by HSE06's shift. Tauc's line is fitted where α is 30,000 to 200,000 per cm, and no gap is given where it ends well below the cells' lowest transitions. The index is at 633 nm, from ε∞ in a finite field, with that spectrum's dispersion.", "check_against_measurements": {"summary": "Against measurements on dense films and bulk glasses of oxides and oxynitrides, this method's mean error, and its root-mean-square error in a change, were: density 1% low and 5% (45 cases); Young's modulus 18% low and 21% (29 cases); index 1% high and 3% (34 cases); dielectric constant κ 3% low and 37% (76 cases); Tauc gap 13% low and 23% (31 cases, and 1 with no value). Over amorphous materials of all sorts, they were 1% high and 2% for 50 bond lengths, and 1% high and 13% for 53 coordination numbers. No formation energy or thermal conductivity was compared.", "properties": {"density": {"bar": "met", "least_change_taken_as_resolved": "12%"}, "Young's modulus": {"bar": "missed, with an error in a change of 21% (23% among films), against a bar of 11% and 64% for predicting no change", "least_change_taken_as_resolved": "26%"}, "refractive index": {"bar": "missed, with an error in a change of 4.1% among films, against a bar of 3.5% and 19% for predicting no change", "least_change_taken_as_resolved": "7%"}, "dielectric constant κ": {"bar": "missed, with an error in a change of 37% (45% among films), against a bar of 15% and 90% for predicting no change", "least_change_taken_as_resolved": "57%"}, "Tauc gap": {"bar": "missed, with an error in a change of 23%, against a bar of 9% and 39% for predicting no change", "least_change_taken_as_resolved": "26%"}, "mean bond length": {"bar": "missed, with an error in a change of 2.7% among films, against a bar of 2% and 22% for predicting no change", "least_change_taken_as_resolved": "4%"}, "mean coordination number": {"bar": "missed, with an error in a change of 13% (15% among films), against a bar of 10% and 69% for predicting no change", "least_change_taken_as_resolved": "17%"}}}, "known_limit": "In the comparison with measurements, five of nine films with much La or Zr had a calculated κ of 1.6 to 1.8 times the measured one, though two of LaLuO₃ had a third too little. So a rise in κ that comes from adding either may not be real.", "atoms_in_the_cell": {"La": 24, "N": 14, "O": 42, "Y": 18}, "density_g_per_cm3": 5.801, "youngs_modulus_gpa": 84.574, "mean_coordination": 5.81, "mean_bond_length_angstrom": 2.391, "formation_energy_ev_per_atom": -3.092, "static_dielectric_constant": 25.665, "refractive_index": 2.269, "tauc_gap_ev": 3.017, "bulk_modulus_gpa": 94.557, "shear_modulus_gpa": 31.302, "electronic_dielectric_constant": 4.841, "hse06_gap_between_levels_at_gamma_ev": 2.958, "failures": [], "structure_from_the_learned_potential": {"cubic_cell_side_angstrom": 11.857, "positions_angstrom": {"La": [[6.623, 8.594, 0.589], [2.962, 7.559, 7.26], [4.549, 7.961, 4.005], [4.33, 4.083, 7.76], [9.775, 6.546, 1.246], [0.936, 8.943, 1.475], [3.892, 5.837, 0.117], [6.802, 5.295, 2.468], [5.595, 10.879, 5.948], [9.737, 0.661, 5.36], [9.168, 9.012, 3.841], [0.733, 6.883, 4.455], [1.204, 1.794, 3.949], [6.829, 4.504, 10.314], [10.5, 7.813, 6.957], [0.419, 6.463, 10.276], [7.0, 0.366, 2.852], [9.833, 4.203, 7.732], [10.448, 10.594, 10.904], [4.662, 2.356, 0.961], [4.412, 0.585, 9.372], [6.972, 6.771, 6.476], [6.547, 3.03, 5.27], [0.805, 4.031, 1.46]], "N": [[6.677, 11.324, 8.447], [0.958, 4.639, 3.834], [2.954, 6.614, 5.058], [5.683, 11.846, 0.926], [7.862, 8.183, 8.123], [11.678, 3.304, 8.961], [3.627, 10.25, 8.806], [5.236, 8.506, 6.426], [8.033, 9.76, 10.811], [11.144, 2.421, 2.86], [0.968, 8.679, 6.37], [2.978, 3.169, 5.541], [9.357, 0.809, 11.841], [9.552, 0.772, 7.779]], "O": [[0.009, 11.609, 3.982], [8.829, 3.175, 5.609], [2.527, 9.272, 3.284], [10.879, 8.07, 11.506], [3.455, 11.573, 4.816], [0.53, 2.303, 11.714], [2.103, 7.52, 0.163], [10.676, 9.475, 8.754], [5.942, 4.337, 0.556], [8.855, 7.285, 5.349], [6.69, 4.465, 7.599], [2.771, 2.19, 8.334], [8.67, 3.326, 9.534], [10.825, 4.807, 0.061], [10.304, 6.34, 8.813], [5.06, 8.024, 10.683], [2.301, 5.299, 8.036], [0.557, 11.707, 9.818], [11.662, 2.444, 5.997], [4.469, 4.491, 9.971], [1.651, 8.175, 9.299], [11.1, 7.958, 2.853], [9.096, 5.008, 2.834], [3.283, 4.209, 1.819], [7.869, 6.577, 11.469], [1.825, 4.936, 11.317], [7.955, 7.77, 2.272], [6.336, 1.906, 10.138], [5.137, 7.01, 1.893], [3.212, 1.68, 11.056], [5.683, 10.271, 3.594], [7.234, 0.687, 5.252], [9.066, 11.322, 3.155], [11.836, 10.986, 0.886], [2.758, 10.373, 0.529], [6.159, 2.628, 3.031], [1.291, 11.777, 6.8], [5.697, 5.302, 4.534], [2.667, 1.04, 2.045], [5.27, 1.713, 7.112], [11.229, 5.537, 6.076], [9.448, 10.149, 5.916]], "Y": [[3.163, 1.221, 6.431], [10.518, 0.527, 1.95], [3.16, 9.038, 10.687], [1.139, 4.186, 6.511], [10.425, 4.034, 4.239], [1.639, 0.418, 0.041], [11.75, 1.266, 8.046], [1.871, 3.231, 10.037], [10.341, 2.817, 10.939], [8.788, 10.457, 7.965], [3.382, 4.681, 3.995], [1.483, 10.396, 5.003], [3.813, 11.047, 2.413], [7.431, 1.633, 8.202], [5.94, 9.2, 8.867], [1.13, 10.099, 8.329], [8.973, 7.76, 9.991], [7.312, 0.109, 11.153]]}}, "structure_relaxed_by_dft": {"cubic_cell_side_angstrom": 11.843, "positions_angstrom": {"La": [[6.588, 8.578, 0.609], [2.968, 7.53, 7.278], [4.529, 7.961, 4.009], [4.311, 4.058, 7.735], [9.746, 6.552, 1.241], [0.91, 8.939, 1.444], [3.888, 5.838, 0.101], [6.788, 5.277, 2.471], [5.589, 10.866, 5.955], [9.746, 0.668, 5.349], [9.164, 9.019, 3.837], [0.765, 6.885, 4.449], [1.196, 1.806, 3.928], [6.829, 4.513, 10.283], [10.494, 7.786, 6.957], [0.421, 6.445, 10.27], [6.968, 0.349, 2.85], [9.837, 4.2, 7.731], [10.437, 10.609, 10.885], [4.676, 2.363, 0.917], [4.414, 0.612, 9.348], [6.978, 6.754, 6.478], [6.534, 3.01, 5.273], [0.827, 4.004, 1.445]], "N": [[6.703, 11.326, 8.504], [0.988, 4.623, 3.843], [2.974, 6.577, 5.1], [5.665, 11.814, 0.916], [7.858, 8.163, 8.113], [11.64, 3.312, 8.972], [3.639, 10.246, 8.787], [5.24, 8.504, 6.421], [8.003, 9.732, 10.828], [11.104, 2.432, 2.865], [0.983, 8.658, 6.371], [3.023, 3.171, 5.537], [9.335, 0.809, 11.805], [9.565, 0.769, 7.79]], "O": [[11.827, 11.595, 3.958], [8.822, 3.171, 5.606], [2.488, 9.232, 3.282], [10.89, 8.087, 11.52], [3.405, 11.566, 4.76], [0.511, 2.288, 11.7], [2.111, 7.515, 0.149], [10.644, 9.441, 8.765], [5.96, 4.328, 0.544], [8.858, 7.273, 5.342], [6.679, 4.417, 7.604], [2.689, 2.172, 8.28], [8.662, 3.318, 9.532], [10.845, 4.833, 0.074], [10.285, 6.328, 8.817], [5.038, 7.995, 10.657], [2.26, 5.268, 8.07], [0.567, 11.697, 9.797], [11.684, 2.429, 6.0], [4.47, 4.507, 9.935], [1.649, 8.173, 9.293], [11.086, 7.948, 2.846], [9.069, 4.999, 2.83], [3.297, 4.19, 1.81], [7.866, 6.571, 11.465], [1.831, 4.923, 11.306], [7.922, 7.777, 2.297], [6.313, 1.932, 10.136], [5.101, 6.967, 1.916], [3.202, 1.713, 11.017], [5.652, 10.243, 3.605], [7.243, 0.675, 5.266], [9.049, 11.331, 3.14], [11.826, 10.995, 0.871], [2.754, 10.362, 0.515], [6.118, 2.595, 3.031], [1.276, 11.751, 6.772], [5.711, 5.265, 4.555], [2.635, 1.04, 2.019], [5.241, 1.668, 7.105], [11.233, 5.529, 6.067], [9.457, 10.139, 5.91]], "Y": [[3.146, 1.209, 6.399], [10.506, 0.544, 1.935], [3.154, 9.031, 10.67], [1.157, 4.194, 6.475], [10.403, 4.057, 4.231], [1.644, 0.42, 0.01], [11.764, 1.278, 8.036], [1.865, 3.252, 9.994], [10.326, 2.837, 10.937], [8.797, 10.453, 7.947], [3.404, 4.67, 3.978], [1.452, 10.385, 4.986], [3.786, 11.039, 2.403], [7.447, 1.648, 8.2], [5.953, 9.191, 8.876], [1.13, 10.086, 8.315], [8.973, 7.774, 9.985], [7.296, 0.096, 11.122]]}}, "run_times": ["melt and quench on the learned potential PET-MAD-S 1.6 (with VASP's single points, to correct its pressure), 6 runs (98 to 100 atoms): 4,513 to 14,765 s each on 4 vCPUs (AMD EPYC, Intel Xeon).", "r²SCAN+rVV10 relaxation in VASP, 6 runs (98 to 100 atoms): 763 to 1,974 s each on 16 vCPUs (AMD EPYC, Intel Xeon).", "r²SCAN response to a field in VASP, 4 runs (98 to 100 atoms): 3,227 to 5,856 s each on 16 vCPUs (AMD EPYC, Intel Xeon).", "r²SCAN+rVV10 force constants in VASP, 4 runs (98 to 100 atoms): 1,086 to 3,966 s each on 16 vCPUs (AMD EPYC, Intel Xeon).", "r²SCAN+rVV10 elastic constants in VASP, 6 runs (98 to 100 atoms): 1,727 to 3,681 s each on 16 vCPUs (AMD EPYC).", "HSE06 levels in VASP, 4 runs (98 to 100 atoms): 383 to 687 s each on 16 vCPUs (AMD EPYC, Intel Xeon).", "r²SCAN optical spectrum in VASP, 4 runs (98 to 100 atoms): 1,074 to 2,406 s each on 16 vCPUs (AMD EPYC, Intel Xeon)."]}